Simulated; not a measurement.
{"formula": "Ag2SnSeS2", "space_group": "Cmc2_1", "property": "effective masses", "method": {"name": "r²SCAN+rVV10 without spin–orbit coupling or phonons, as the bare bands' conductivity masses, averaged over each edge's carriers at 300 K", "program": "The DFT code and BoltzTraP2 26.3.1"}, "notes": ["A carrier's mass is the harmonic mean over directions.", "The distance to the next band is the least at one k-point, among the states within 0.1 eV of the edge.", "The remaining notes are on the crystal's structure and ground state.", "r²SCAN+rVV10 puts Cu's and Ag's filled d levels too high, so such a compound's gap is typically 0.6 to 1.1 eV too narrow, and can close."], "caution": "Some of these results are doubtful; see the notes after them.", "values": {"electron_mass_mₑ": 0.11, "electron_masses_by_direction_mₑ": {"along c": 0.082, "along b": 0.12, "along a": 0.14}, "electron_density_of_states_mass_mₑ": 0.099, "effective_density_of_conduction_states_at_300_K_per_cm3": 7.9e+17, "conduction_bottom_at": "Γ", "distance_to_the_next_conduction_band_eV": 1.06, "hole_mass_mₑ": 1.1, "hole_masses_by_direction_mₑ": {"along c": 0.63, "along b": 1.1, "along a": 2.9}, "hole_density_of_states_mass_mₑ": 1.9, "effective_density_of_valence_states_at_300_K_per_cm3": 6.8e+19, "valence_top_at": "Γ", "distance_to_the_next_valence_band_eV": 0.0}, "structure": {"cell": {"a": 12.282, "b": 7.174, "c": 6.843}, "sites": [["Ag", "8b", 0.1741, 0.1448, 0], ["Sn", "4a", 0, 0.3286, 0.4623], ["Se", "4a", 0, 0.3274, 0.845], ["S", "8b", 0.164, 0.1797, 0.3644]], "relaxed_in": "r²SCAN+rVV10", "starting_structure": "a calculated one from the Alexandria database"}, "ground_state": {"method": "r²SCAN+rVV10", "program": "dft", "energy_above_hull_meV_per_atom": 40, "magnetic_order": "none"}, "notes_on_the_results": {"notes": ["The gap of these bands, 0.43 eV, is well under HSE06's with spin–orbit coupling, 1.04, so a light band's mass is probably too light."], "on_the_method": {"known_error": "These bands' gap is far from HSE06's, which our tests don't cover, and a light band's mass can then be off by a factor of two or more."}}, "run_times": {"this_property": ["r²SCAN+rVV10 single point with band energies, 6 runs (12 atoms, 96 k-points): from 24 s (bands at 39 k-points) to 72 s (bands at 320 k-points) on 16 vCPUs (Intel Xeon), summing to 5.1 min.", "r²SCAN+rVV10 single point with band energies (12 atoms, 96 k-points, bands at 1 k-point): 42 s on 4 vCPUs (Intel Xeon).", "BoltzTraP2, band interpolation and Boltzmann transport (12 atoms, 5 bands, 583 irreducible k-points): 21 s on 4 vCPUs (AMD EPYC).", "Together these used 86 vCPU-minutes."]}}